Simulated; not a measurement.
{"formula": "Ba2SrTe2", "space_group": "P4/mbm", "property": "band gap", "method": {"name": "HSE06, without phonons or spin–orbit coupling, but for the values that name the coupling", "program": "dft", "known_error": "In our tests HSE06 closed several narrow gaps, of up to 0.3 eV, and an optical one of 0.75 eV. A zero can also be false where the real crystal has a lower symmetry."}, "notes": ["The calculation keeps the crystal's symmetry, so it could miss a gap that needs orbitals or charges to order, or atoms to pair."], "values": {"band_gap_eV": 0.0, "band_gap_with_spin_orbit_eV": 0.0}, "structure": {"cell": {"a": 9.113, "c": 4.797}, "sites": [["Ba", "4g", 0.1507, 0.6507, 0], ["Sr", "2b", 0, 0, 0.5], ["Te", "4h", 0.3444, 0.8444, 0.5]], "relaxed_in": "r²SCAN+rVV10", "starting_structure": "a calculated one from the Alexandria database"}, "ground_state": {"method": "r²SCAN+rVV10", "program": "dft", "energy_above_hull_meV_per_atom": 47, "band_gap_eV": 0.0, "band_gap_with_spin_orbit_eV": 0.0, "magnetic_order": "none"}, "notes_on_the_results": {"notes": ["The valence and conduction bands overlap, by at least 0.19 eV.", "When HSE06 is made self-consistent with spin–orbit coupling, any gap is still under 0.05 eV."]}, "run_times": {"this_property": ["HSE06 single point with band energies (10 atoms, 54 k-points, bands at 5 k-points): 26 s on 16 vCPUs (AMD EPYC).", "HSE06+SOC single point with band energies (10 atoms, 54 k-points, bands at 2 k-points): 3.4 min on 16 vCPUs (AMD EPYC).", "Together these used 62 vCPU-minutes."]}}